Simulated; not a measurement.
{"material": "amorphous SiO₂/largely crystalline HfO₂ with an oxide layer of 75% Po and 25% Ta", "family": "dipole layers between amorphous silica and largely crystalline hafnia", "design": {"dopant": "Po", "codopant": "Ta", "share": 25}, "added_cations_1e14_per_cm2": {"Po": 5.44, "Ta": 1.81}, "method": "Learned potentials made this structure. NEP89 quenched the two films, and PET-MAD relaxed them, and then, with every mass set to 25 u, melted the middle of the stack at 5000 K, held it at 3200 K for 4.5 ps, cooled it to 1400 K in 9 ps and then to 100 K, and relaxed it. r²SCAN at 500 eV (PAW, Γ point, dipole correction) then relaxed it for up to 12 steps, towards 0.12 eV/Å. Atoms tagged 0 stayed where the potentials put them, and those tagged 2 moved as one body. The undoped stacks' and crystalline oxides' values were calculated beforehand in the DFT code, with the same PAW files. A threshold shift is the vacuum step of a blank, which is the same stack with a layer of HfO₂, less this stack's.", "check_against_measurements": "This method missed its check: for six elements, differences between mean shifts were 0.32 V off, where 0.25 was allowed and predicting no change gives 0.44. That supports a large change's direction, and not its size. The other quantities are unchecked. No measured shift was compared for Po.", "limits": "There is no silicon channel, gate metal or fixed charge, and the layer was put at the interface by hand. The potentials have no explicit long-range electrostatics. PET-MAD's energies favour large dipoles more than r²SCAN's do, so it probably exaggerates differences between layers. The slab's free faces can set its gap. The melt's height is fixed by an assumed volume for each oxide, which the added thickness mostly repeats.", "note": "This is one small glass. Its step scatters from glass to glass by 0.6 to 1.2 V, depending on the layer, so only the mean of many is a prediction. A state's shares are as the DFT code divides it among the atoms, and another division would give other shares.", "zero_of_the_shifts": "The blank only adds HfO₂ to HfO₂, which should shift nothing, yet its vacuum step lies 0.26 ± 0.05 V from that of the stack with no layer, for an unknown cause. So the zero of these shifts is unsure by about that much, and those from the blank were mostly more negative than the measured ones.", "threshold_shift_of_all_cells_V": {"mean": -0.857, "standard_error": 0.063, "cells": 126, "mean_from_the_stack_with_no_layer": -0.587}, "r2SCAN": {"vacuum_step_hafnia_less_silica_eV": 0.354, "slab_gap_eV": 1.755, "highest_filled_state_shares": {"Si": 0.0, "O": 0.95, "Hf": 0.05, "Po": 0.0, "Ta": 0.0}, "lowest_empty_state_shares": {"Si": 0.01, "O": 0.46, "Hf": 0.01, "Po": 0.4, "Ta": 0.12}, "threshold_shift_V": -1.75, "largest_force_left_eV_per_angstrom": 0.287, "dopants": {"Po": {"effective_coordination_number": 3.5, "oxygen_bond_angstrom": 2.065, "share_of_its_oxygens_on_Si": 0.17, "share_of_its_oxygens_on_Hf": 0.5}, "Ta": {"effective_coordination_number": 5.17, "oxygen_bond_angstrom": 1.941, "share_of_its_oxygens_on_Si": 0.36, "share_of_its_oxygens_on_Hf": 0.36}}, "Si_O_Si_bridges": 44, "oxygens_on_one_Si": 8, "O_O_bonds": 0}, "structure_from_the_learned_potentials": {"cell_angstrom": [10.5, 10.5, 30.0], "elements": "Si O O Si O O O O O O O O O O Si O O O O Si O Si O Si O O O Si O O Si O Si Si O O O O O Si O O Si Si Si Si Si O O O O O O Si Si O O O Si Si Si Si O O O O O O Si Si O O O O Hf O O Hf Hf O O Hf O O O O O Hf Hf O O Hf Hf O O Hf O O O O O Hf O O O Hf Hf Hf O O Hf O O O Hf O O O O O O O O Hf O Hf Hf Hf Hf O O O O O O O O Hf Hf Hf Hf O O O O Po Po Po O O O Po O O O O O O O O O Po Ta O O O O Po Ta", "tags": "1001111100110100100000001010110110011001000101000001100100111100111110012212212222211111122211212111212122211212122211221122112121112212122211111111111111111111111111111", "positions_angstrom": [[5.426, 4.655, 9.912], [6.033, 1.217, 6.514], [3.886, 8.082, 8.83], [0.844, 3.25, 12.686], [1.365, 9.657, 11.856], [10.428, 4.524, 12.278], [10.284, 0.354, 9.94], [5.892, 5.77, 10.954], [4.447, 2.524, 8.241], [1.002, 2.716, 5.477], [8.209, 7.377, 18.478], [7.95, 1.828, 11.432], [8.086, 0.843, 8.2], [1.511, 7.966, 9.953], [3.244, 1.565, 8.77], [6.092, 9.52, 8.046], [0.566, 10.054, 16.745], [9.304, 9.105, 8.249], [6.905, 5.936, 6.242], [1.547, 9.244, 6.081], [5.449, 5.414, 8.493], [9.769, 4.477, 8.71], [0.288, 3.91, 7.61], [2.596, 6.413, 6.204], [4.689, 9.606, 13.384], [10.462, 9.365, 5.802], [7.905, 9.937, 10.462], [6.982, 0.121, 7.216], [6.226, 7.837, 12.299], [3.998, 4.149, 10.426], [2.14, 1.703, 6.092], [7.894, 4.394, 11.764], [4.889, 8.709, 12.029], [4.805, 9.402, 9.017], [7.857, 9.764, 6.148], [9.036, 3.319, 9.559], [8.343, 1.525, 15.453], [8.753, 5.523, 8.02], [1.642, 5.239, 5.606], [3.534, 2.951, 11.428], [5.622, 3.816, 6.341], [9.032, 7.354, 6.185], [8.516, 5.862, 6.456], [7.966, 0.291, 11.861], [4.952, 2.414, 6.69], [0.277, 0.308, 11.493], [9.152, 8.893, 6.613], [4.192, 6.049, 6.184], [2.104, 0.169, 5.54], [2.278, 7.878, 5.499], [9.487, 4.816, 5.595], [2.913, 1.862, 10.324], [1.062, 6.828, 12.064], [5.515, 5.344, 6.857], [2.284, 7.912, 8.581], [5.126, 9.504, 10.614], [2.138, 6.531, 7.759], [2.01, 1.713, 7.728], [8.906, 10.333, 9.222], [1.877, 8.132, 11.514], [10.415, 5.872, 11.362], [7.834, 3.234, 10.666], [3.814, 0.082, 8.608], [1.738, 9.137, 7.684], [0.085, 5.386, 9.829], [7.042, 10.478, 13.111], [3.43, 7.959, 11.895], [4.535, 2.356, 12.512], [5.925, 10.197, 14.3], [0.465, 4.179, 6.02], [3.65, 2.209, 5.742], [6.538, 9.104, 15.337], [7.375, 10.035, 24.456], [2.127, 3.024, 24.474], [7.458, 8.247, 20.313], [2.127, 10.028, 24.462], [4.57, 6.52, 24.523], [1.731, 7.899, 20.281], [6.0, 3.024, 22.982], [9.814, 3.027, 24.52], [7.374, 3.031, 24.45], [0.754, 10.029, 22.99], [9.816, 6.531, 24.514], [9.945, 5.38, 15.994], [4.451, 3.372, 16.913], [8.598, 6.731, 20.918], [1.128, 9.864, 20.635], [3.345, 5.256, 17.452], [9.518, 5.116, 20.731], [2.127, 6.531, 24.472], [4.571, 3.018, 24.518], [0.756, 3.03, 22.999], [5.434, 3.111, 18.775], [8.701, 10.25, 17.558], [10.14, 4.778, 22.704], [4.672, 7.26, 19.306], [2.163, 8.276, 22.51], [0.654, 6.323, 20.929], [10.15, 2.314, 16.977], [6.114, 8.59, 18.711], [7.411, 8.278, 22.505], [0.493, 3.054, 18.84], [10.138, 8.28, 22.698], [2.748, 6.621, 19.097], [2.166, 4.781, 22.517], [8.669, 8.279, 24.087], [3.419, 1.271, 24.095], [7.416, 1.074, 20.404], [1.988, 4.026, 18.158], [7.413, 4.786, 22.501], [2.961, 0.328, 19.642], [4.57, 10.021, 24.52], [8.794, 9.891, 20.293], [9.816, 10.029, 24.513], [8.666, 1.279, 24.084], [7.41, 1.279, 22.498], [6.991, 5.843, 16.594], [5.434, 0.999, 15.129], [10.139, 1.282, 22.7], [4.883, 1.272, 22.699], [5.922, 6.892, 20.81], [1.554, 6.655, 16.754], [4.888, 4.775, 22.708], [3.419, 8.27, 24.096], [3.249, 10.124, 17.804], [6.731, 7.786, 16.961], [8.666, 4.778, 24.087], [9.908, 6.69, 17.658], [6.001, 10.024, 22.988], [1.244, 1.162, 18.931], [9.08, 1.78, 19.158], [6.27, 10.031, 20.911], [2.163, 1.283, 22.51], [4.887, 8.272, 22.705], [7.211, 3.317, 17.342], [7.376, 6.53, 24.466], [3.559, 8.866, 20.11], [0.757, 6.529, 22.995], [6.006, 6.525, 22.993], [3.422, 4.772, 24.1], [10.241, 10.2, 18.932], [8.86, 7.831, 16.218], [6.454, 2.872, 20.628], [0.591, 1.8, 12.002], [2.268, 0.808, 15.156], [2.42, 9.494, 16.102], [0.046, 1.276, 15.267], [4.283, 2.751, 14.845], [0.626, 3.135, 14.296], [5.895, 3.89, 14.476], [7.542, 6.019, 13.955], [7.659, 4.391, 15.464], [6.574, 1.212, 18.508], [9.476, 10.406, 12.413], [4.042, 1.916, 19.537], [9.054, 6.778, 11.539], [0.261, 3.329, 20.798], [2.329, 3.662, 12.276], [6.453, 3.392, 9.858], [9.818, 4.928, 18.751], [4.75, 7.059, 17.225], [1.163, 5.825, 14.93], [7.317, 6.221, 12.154], [0.746, 8.108, 14.556], [2.978, 4.917, 15.407], [4.81, 5.017, 18.93], [0.363, 8.212, 18.749], [9.287, 8.675, 14.461], [8.135, 1.548, 17.381]]}, "structure_after_r2SCAN": {"cell_angstrom": [10.5, 10.5, 30.0], "elements": "Si O O Si O O O O O O O O O O Si O O O O Si O Si O Si O O O Si O O Si O Si Si O O O O O Si O O Si Si Si Si Si O O O O O O Si Si O O O Si Si Si Si O O O O O O Si Si O O O O Hf O O Hf Hf O O Hf O O O O O Hf Hf O O Hf Hf O O Hf O O O O O Hf O O O Hf Hf Hf O O Hf O O O Hf O O O O O O O O Hf O Hf Hf Hf Hf O O O O O O O O Hf Hf Hf Hf O O O O Po Po Po O O O Po O O O O O O O O O Po Ta O O O O Po Ta", "tags": "1001111100110100100000001010110110011001000101000001100100111100111110012212212222211111122211212111212122211212122211221122112121112212122211111111111111111111111111111", "positions_angstrom": [[5.407, 4.68, 9.912], [6.033, 1.217, 6.514], [3.886, 8.082, 8.83], [0.796, 3.256, 12.649], [1.336, 9.635, 11.893], [10.354, 4.495, 12.159], [10.264, 0.336, 9.97], [5.978, 5.876, 10.825], [4.447, 2.524, 8.241], [1.002, 2.716, 5.477], [8.138, 7.233, 18.407], [7.974, 1.867, 11.492], [8.086, 0.843, 8.2], [1.502, 8.013, 9.945], [3.244, 1.565, 8.77], [6.092, 9.52, 8.046], [0.672, 10.084, 16.735], [9.304, 9.105, 8.249], [6.905, 5.936, 6.242], [1.547, 9.244, 6.081], [5.449, 5.414, 8.493], [9.769, 4.477, 8.71], [0.288, 3.91, 7.61], [2.596, 6.413, 6.204], [4.653, 9.61, 13.376], [10.462, 9.365, 5.802], [7.883, 9.974, 10.474], [6.982, 0.121, 7.216], [6.209, 7.823, 12.329], [3.978, 4.244, 10.467], [2.14, 1.703, 6.092], [7.771, 4.408, 11.924], [4.858, 8.703, 12.038], [4.805, 9.402, 9.017], [7.857, 9.764, 6.148], [8.994, 3.423, 9.659], [8.407, 1.506, 15.406], [8.753, 5.523, 8.02], [1.642, 5.239, 5.606], [3.51, 2.994, 11.425], [5.622, 3.816, 6.341], [9.032, 7.354, 6.185], [8.516, 5.862, 6.456], [7.952, 0.317, 11.883], [4.952, 2.414, 6.69], [0.245, 0.284, 11.528], [9.152, 8.893, 6.613], [4.192, 6.049, 6.184], [2.104, 0.169, 5.54], [2.278, 7.878, 5.499], [9.487, 4.816, 5.595], [2.895, 1.924, 10.302], [1.051, 6.784, 11.99], [5.515, 5.344, 6.857], [2.284, 7.912, 8.581], [5.122, 9.481, 10.621], [2.138, 6.531, 7.759], [2.01, 1.713, 7.728], [8.897, 10.329, 9.228], [1.854, 8.124, 11.51], [10.454, 5.84, 11.244], [7.79, 3.274, 10.757], [3.814, 0.082, 8.608], [1.738, 9.137, 7.684], [0.209, 5.365, 9.733], [6.987, 10.498, 13.094], [3.405, 7.94, 11.903], [4.505, 2.396, 12.486], [5.881, 10.225, 14.295], [0.465, 4.179, 6.02], [3.65, 2.209, 5.742], [6.514, 9.094, 15.292], [7.528, 9.968, 24.426], [2.28, 2.957, 24.444], [7.533, 8.191, 20.299], [2.28, 9.962, 24.431], [4.723, 6.454, 24.492], [1.741, 7.868, 20.29], [6.152, 2.957, 22.952], [9.967, 2.961, 24.49], [7.527, 2.965, 24.42], [0.907, 9.963, 22.96], [9.969, 6.464, 24.483], [9.937, 5.356, 16.053], [4.534, 3.378, 16.926], [8.764, 6.738, 20.804], [1.144, 9.852, 20.65], [3.402, 5.303, 17.466], [9.554, 5.049, 20.784], [2.28, 6.464, 24.442], [4.723, 2.952, 24.487], [0.909, 2.964, 22.969], [5.418, 3.11, 18.875], [8.758, 10.24, 17.514], [10.292, 4.712, 22.674], [4.697, 7.33, 19.352], [2.316, 8.21, 22.48], [0.75, 6.253, 20.899], [10.218, 2.352, 16.922], [6.148, 8.615, 18.713], [7.564, 8.212, 22.475], [0.544, 3.076, 18.816], [10.291, 8.213, 22.668], [2.781, 6.659, 19.072], [2.319, 4.715, 22.487], [8.822, 8.212, 24.057], [3.572, 1.205, 24.065], [7.481, 1.026, 20.395], [2.004, 4.081, 18.09], [7.566, 4.72, 22.471], [2.957, 0.406, 19.893], [4.723, 9.955, 24.49], [8.833, 9.87, 20.215], [9.969, 9.962, 24.483], [8.819, 1.212, 24.054], [7.563, 1.213, 22.468], [6.829, 5.919, 16.26], [5.368, 0.991, 15.143], [10.291, 1.216, 22.67], [5.036, 1.206, 22.668], [6.011, 6.858, 20.763], [1.524, 6.778, 16.698], [5.041, 4.708, 22.677], [3.572, 8.204, 24.066], [3.397, 10.333, 17.952], [6.686, 7.788, 16.97], [8.819, 4.712, 24.057], [9.92, 6.66, 17.732], [6.154, 9.958, 22.957], [1.302, 1.175, 18.971], [9.137, 1.759, 19.1], [6.344, 10.002, 20.87], [2.316, 1.217, 22.48], [5.04, 8.206, 22.674], [7.395, 3.404, 17.275], [7.529, 6.464, 24.436], [3.564, 8.906, 20.126], [0.91, 6.463, 22.965], [6.158, 6.458, 22.962], [3.575, 4.706, 24.07], [10.316, 10.205, 18.926], [8.825, 7.856, 16.243], [6.539, 2.843, 20.607], [0.59, 1.777, 12.008], [2.355, 1.114, 15.376], [2.615, 9.79, 16.26], [0.098, 1.316, 15.267], [4.31, 2.84, 14.895], [0.526, 3.165, 14.244], [5.984, 3.881, 14.451], [8.065, 6.447, 13.813], [7.697, 4.358, 15.498], [6.608, 1.279, 18.442], [9.444, 10.4, 12.455], [4.017, 2.018, 19.677], [9.04, 6.723, 11.219], [0.337, 3.283, 20.754], [2.277, 3.695, 12.256], [6.415, 3.401, 9.94], [9.838, 4.896, 18.767], [4.721, 7.112, 17.253], [1.124, 5.813, 14.975], [7.387, 6.284, 12.024], [0.347, 7.886, 14.313], [2.977, 4.932, 15.411], [4.827, 5.024, 18.94], [0.351, 8.204, 18.764], [8.924, 8.326, 14.358], [8.184, 1.51, 17.359]]}, "run_times": ["melt and quench of 2 cells with the learned potential PET-MAD, 64 runs (169 atoms): 2,143 to 4,948 s each on 4 vCPUs (AMD EPYC, Intel Xeon).", "r²SCAN relaxation, 128 runs (169 atoms): 543 to 2,041 s each on 16 vCPUs (AMD EPYC, Intel Xeon).", "HSE06 single point, 4 runs (169 atoms): 779 to 1,603 s each on 16 vCPUs (AMD EPYC)."]}